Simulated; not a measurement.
{"formula": "K2Dy4Cu4Se9", "space_group": "C2/m", "property": "elastic stiffness", "method": {"name": "r²SCAN, from the stresses under strains of about 1% with the atoms relaxed, at 0 K", "program": "our DFT code", "known_error": "In our tests of r²SCAN on semiconductors and insulators without moments, the bulk modulus was typically 6% from the measured one (167 crystals), and the shear modulus 4%, mostly too high (57)."}, "notes": ["The constants are the independent ones, in Voigt's notation, with x along a and y in the plane of a and b.", "The first three moduli are a polycrystal's, as Hill's means of Reuss's and Voigt's bounds, and they give the sound speeds and the Debye temperature. The hydrostatic bulk modulus is a single crystal's, in the limit of zero pressure. The minimum conductivity is Cahill's estimate of what vibrations alone would carry in the same solid fully disordered, at high temperature, and isn't the crystal's.", "An elastically stable crystal can still have unstable vibrations.", "With 4f held in the core, any softening from those electrons' order or their response to a strain is left out. In our tests on 19 such crystals of trivalent lanthanides, eight of them elements, the bulk modulus was typically 4% from the measured one.", "The remaining notes are on the crystal's structure and ground state.", "Dy is calculated as trivalent, with its 4f electrons held in the core, so their moment and levels are left out. Its PAW file is pslibrary's, regenerated with an added f projector that was set by agreement with VASP.", "r²SCAN puts Cu's and Ag's filled d levels too high, so such a compound's gap is typically 0.6 to 1.1 eV too narrow, and can close."], "values": {"bulk_modulus_GPa": 50.9, "shear_modulus_GPa": 30.3, "young_modulus_GPa": 75.9, "poisson_ratio": 0.25, "elastically_stable": true, "elastic_constants_GPa": {"C11": 80.1, "C12": 35.8, "C13": 29.9, "C22": 112, "C23": 20.7, "C33": 95.9, "C44": 26.5, "C55": 27.0, "C66": 34.4, "C15": 4.8, "C25": 0.7, "C35": -2.4, "C46": -0.1}, "density_g_per_cm3": 6.22, "hydrostatic_bulk_modulus_GPa": 50.7, "bulk_modulus_bounds_GPa": [50.7, 51.2], "shear_modulus_bounds_GPa": [29.6, 31.0], "universal_anisotropy_index": 0.24, "bulk_over_shear_modulus": 1.68, "young_moduli_along_x_y_z_GPa": [61.7, 95.1, 83.6], "linear_compressibilities_along_x_y_z_per_TPa": [7.62, 5.23, 6.9], "longitudinal_sound_speed_km_per_s": 3.83, "transverse_sound_speed_km_per_s": 2.21, "mean_sound_speed_km_per_s": 2.45, "debye_temperature_K": 254, "minimum_lattice_thermal_conductivity_W_per_m_K": 0.55}, "structure": {"cell": {"a": 14.223, "b": 4.092, "c": 16.445, "beta": 109.27}, "sites": [["K", "4i", 0.0321, 0, 0.7683], ["Dy", "4i", 0.2329, 0, 0.604], ["Dy", "4i", 0.345, 0, 0.9443], ["Cu", "4i", 0.2408, 0, 0.2286], ["Cu", "4i", 0.4265, 0, 0.5293], ["Se", "2a", 0, 0, 0], ["Se", "4i", 0.1353, 0, 0.4236], ["Se", "4i", 0.3015, 0, 0.1046], ["Se", "4i", 0.3548, 0, 0.7776], ["Se", "4i", 0.3922, 0, 0.3703]], "relaxed_in": "r²SCAN", "starting_structure": "a calculated one from the Materials Project"}, "ground_state": {"method": "r²SCAN", "program": "our DFT code", "energy_above_hull_meV_per_atom": 5, "magnetic_order_without_4f_moments": "none"}, "run_times": {"this_property": ["Our DFT code, r²SCAN relaxation in a fixed cell for the elastic constants, 3 runs (19 atoms, 120 k-points): from 5 s (3 steps) to 6 s (5 steps) on one H100 GPU, summing to 16 s.", "Our DFT code, r²SCAN relaxation in a fixed cell for the elastic constants (19 atoms, 120 k-points, 4 steps): 5.5 min on 4 vCPUs (Intel Xeon Platinum 8488C).", "Our DFT code, r²SCAN relaxation in a fixed cell for the elastic constants, 5 runs (19 atoms, 120 k-points): from 42 s to 1.8 min (both of those: 5 steps) on 16 vCPUs (AMD EPYC), summing to 5.9 min.", "Our DFT code, r²SCAN single point for the elastic constants (19 atoms, 120 k-points): 34 s on 4 vCPUs (Intel Xeon 6975P-C).", "Together these used 2.0 vCPU-hours and 16 s of an H100."]}}